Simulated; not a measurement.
{"formula": "MgBeSn2As4", "space_group": "I-4", "property": "point defect", "of": {"defect": "Mg on Sn's site", "site": ["Sn", "2d", 0, 0.5, 0.75]}, "method": {"name": "HSE06 supercell at one k-point, with the atoms held where r²SCAN+rVV10 left them after a search in PBEsol, and corrected for its size", "program": "VASP 6.6.1, with our DFT code for the band gap and the permittivities, our DFT code for the step to the valence-band top, and pydefect 0.10.1 for the correction", "known_error": "This sort of defect wasn't checked systematically, but donors' levels deeper than 0.1 eV were 0.3 eV from measured ones on average, and anion vacancies' 0.5 eV. Any check of this hybrid's levels against measurement, here or in the notes, used r²SCAN's step from the supercell's highest filled level to the valence-band top. None was repeated with the hybrid's own step, which is used here. That step is calculated in our DFT code, and is taken to be the same in VASP."}, "notes": ["Charges from +2 to −2 were calculated, in a supercell of 48 atoms whose images lie 10.9 Å apart. There, at one mean-value k-point, away from Γ, VASP relaxed 14 defect structures with PBEsol, and then, with r²SCAN+rVV10, the best at each charge that the defect held. A relaxation stops, often at its first step in the second functional, once it is predicted to gain under 4 meV more in the first or 8 meV in the second, and that gain is counted. One that runs out of steps may have up to 50 meV left. The size correction (after Kumagai and Oba) uses a static permittivity of 13.0 to 13.3 by axis. Of two sites it is on the one that is lowest at a charge of −2, by 0.32 eV in PBEsol. Its other charges were started only there, and on another site its levels may differ.", "Only the nearest neighbours are listed, so longer bonds may be left out.", "The remaining notes are on the crystal's structure and ground state.", "With spin–orbit coupling a gap in r²SCAN+rVV10 is usually too narrow, so it needn't be nearer the real one than the gap without."], "caution": "Some of these results are doubtful; see the notes after them.", "structure": {"cell": {"a": 5.787, "c": 11.729}, "sites": [["Mg", "2a", 0, 0, 0], ["Be", "2c", 0, 0.5, 0.25], ["Sn", "2b", 0, 0, 0.5], ["Sn", "2d", 0, 0.5, 0.75], ["As", "8g", 0.2217, 0.273, 0.1341]], "relaxed_in": "r²SCAN+rVV10", "starting_structure": "a calculated one from the Open Quantum Materials Database"}, "values": {"host_band_gap_eV": 1.27, "stable_charges": [0, -1, -2], "further_charges_may_be_stable": true, "transition_levels": [{"charges": "0/-1", "above_valence_band_eV": null, "below_conduction_band_eV": null}, {"charges": "-1/-2", "above_valence_band_eV": null, "below_conduction_band_eV": null}]}, "ground_state": {"method": "r²SCAN+rVV10", "program": "our DFT code", "energy_above_hull_meV_per_atom": 23, "magnetic_order": "none"}, "notes_on_the_results": {"notes": ["VASP then ran HSE06 on three of the defect's structures and on the perfect cell, with the atoms held. Those are the states that were stable in r²SCAN or might become so, and the hybrid hasn't tested any other charge. The valence-band top is the perfect cell's highest level, moved by HSE06's own step from its k-point to the true top, and the gap of 1.3 eV is HSE06's by our DFT code. These values leave out spin–orbit coupling, which narrows the ground state's gap by 0.10 eV. The step from the perfect cell's highest filled level to the valence-band top is 0.43 eV, by two HSE06 runs in our DFT code on r²SCAN+rVV10's structures: the perfect supercell at its one k-point, and the crystal's own cell on a k-mesh. Having only one k-point shifts that level, usually downwards through the exact exchange, and counting the step from it cancels that error.", "A carrier is widely spread in the hybrid. In so small a cell its exchange with itself and the size correction then make its level too deep, so that isn't settled. In our tests such acceptors came out 0.15 to 0.35 eV deeper than measured.", "As the Fermi level rises through the gap, the defect's charge goes from 0 to −1, then −2. (0/−1) isn't settled: at a charge of 0, a further hole may well be held like the one before it, but this method can't show by how much. (−1/−2) isn't settled, and came out 0.30 eV above the valence-band top and 0.97 eV below the conduction-band bottom. It isn't known whether the defect can turn positive.", "Counting from the valence-band top, the study from r²SCAN+rVV10's energies, in the same gap, has (0/−1) not settled; (−1/−2) at 0.19 eV.", "At a charge of −2, it has 4 As at 2.60 Å, where Sn had 4 As at 2.63 Å. At a charge of −1, with one unpaired electron and 56% of the atoms' spin on five As, it has 4 As at 2.59 to 2.63 Å, where Sn had 4 As at 2.63 Å.", "At a charge of −1 a carrier has a wide orbital, which in so small a cell gains up to 0.11 eV too much by exchange with itself, so it may be bound that much less.", "These further numbers aren't settled. By HSE06's own states, at 0, −1 and −2, (0/−1) lies 0.05 eV inside the valence band. The energy of so spread a hole depends on the cell. At its one k-point, the perfect crystal's highest filled level lies 0.43 eV below the valence-band top, and the hole gains up to 0.11 eV by exchange with itself.", "The remaining notes are on the crystal's structure and ground state.", "At its size, the gap in r²SCAN+rVV10 is typically 20 to 40% too narrow, by our tests, and can be under half the real one."]}, "run_times": {"this_property": ["Our DFT code, r²SCAN single point, 2 runs (8 atoms): 7 s (200 k-points) and 8 s (4×4×4 k-mesh) on 4 vCPUs.", "Our DFT code, r²SCAN single point with band energies, 2 runs (8 atoms, 128 k-points): 10 s (bands at 8 k-points) and 16 s (bands at 97 k-points) on 4 vCPUs.", "Our DFT code, HSE06 single point with band energies (8 atoms, 75 k-points, bands at 2 k-points): 49 s on 16 vCPUs (AMD EPYC).", "Our DFT code, r²SCAN single point with band energies (8 atoms, 5×5×5 k-mesh, bands at 4 k-points): 8 s on 4 vCPUs (Intel Xeon 6975P-C).", "Our DFT code, r²SCAN DFPT Γ-point phonons, permittivity and Born charges with their ground state (8 atoms, 128 k-points, 9×9×9 k-mesh for the density and further k-points of its own for the field's response): 9.2 min on 4 vCPUs (Intel Xeon Platinum 8259CL).", "pydefect, finite-size charge corrections, 16 runs: 2 to 3 s each on 4 vCPUs (AMD EPYC), summing to 40 s.", "Our DFT code, HSE06 single point of the perfect supercell for the step to the valence-band top (48 atoms, 1 k-point): 26 s on 16 vCPUs (Intel Xeon).", "Our DFT code, HSE06 single point with band edges for the step to the valence-band top (8 atoms, 125 k-points): 23 s on 16 vCPUs (Intel Xeon).", "Its runs, timed or not, include those on the perfect crystal, and the semilocal search for the defect's structures."]}}